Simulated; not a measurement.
{"material": "amorphous SiO₂/largely crystalline HfO₂ with an oxide layer of 50% Lu and 50% Ti", "family": "dipole layers between amorphous silica and largely crystalline hafnia", "design": {"dopant": "Lu", "codopant": "Ti", "share": 50}, "added_cations_1e14_per_cm2": {"Lu": 3.63, "Ti": 3.63}, "method": "Learned potentials made this structure. NEP89 quenched the two films, and PET-MAD relaxed them, and then, with every mass set to 25 u, melted the middle of the stack at 5000 K, held it at 3200 K for 4.5 ps, cooled it to 1400 K in 9 ps and then to 100 K, and relaxed it. r²SCAN at 500 eV (PAW, Γ point, dipole correction) then relaxed it for up to 12 steps, towards 0.12 eV/Å. Atoms tagged 0 stayed where the potentials put them, and those tagged 2 moved as one body. The undoped stacks' and crystalline oxides' values were calculated beforehand in the DFT code, with the same PAW files. A threshold shift is the vacuum step of a blank, which is the same stack with a layer of HfO₂, less this stack's.", "check_against_measurements": "This method missed its check: for six elements, differences between mean shifts were 0.32 V off, where 0.25 was allowed and predicting no change gives 0.44. That supports a large change's direction, and not its size. The other quantities are unchecked. No measured shift was compared for Lu. Measured with Ti alone, in other stacks: about +0.25 V for 1 nm of its oxide (Maeng et al., Applied Physics Letters 96, 082905, 2010).", "limits": "There is no silicon channel, gate metal or fixed charge, and the layer was put at the interface by hand. The potentials have no explicit long-range electrostatics. PET-MAD's energies favour large dipoles more than r²SCAN's do, so it probably exaggerates differences between layers. The slab's free faces can set its gap. The melt's height is fixed by an assumed volume for each oxide, which the added thickness mostly repeats.", "note": "This is one small glass. Its step scatters from glass to glass by 0.6 to 1.2 V, depending on the layer, so only the mean of many is a prediction. A state's shares are as the DFT code divides it among the atoms, and another division would give other shares.", "zero_of_the_shifts": "The blank only adds HfO₂ to HfO₂, which should shift nothing, yet its vacuum step lies 0.26 ± 0.05 V from that of the stack with no layer, for an unknown cause. So the zero of these shifts is unsure by about that much, and those from the blank were mostly more negative than the measured ones. This layer's mean shift is negative from the blank and positive from the stack with no layer, so the calculation doesn't show which way it moves a threshold.", "threshold_shift_of_all_cells_V": {"mean": -0.128, "standard_error": 0.069, "cells": 127, "mean_from_the_stack_with_no_layer": 0.135}, "r2SCAN": {"vacuum_step_hafnia_less_silica_eV": -1.673, "slab_gap_eV": 3.2, "highest_filled_state_shares": {"O": 0.95, "Si": 0.02, "Hf": 0.0, "Ti": 0.01, "Lu": 0.01}, "lowest_empty_state_shares": {"O": 0.18, "Si": 0.02, "Hf": 0.0, "Ti": 0.8, "Lu": 0.01}, "threshold_shift_V": 0.255, "largest_force_left_eV_per_angstrom": 0.075, "dopants": {"Lu": {"effective_coordination_number": 4.96, "oxygen_bond_angstrom": 2.217, "share_of_its_oxygens_on_Si": 0.56, "share_of_its_oxygens_on_Hf": 0.44}, "Ti": {"effective_coordination_number": 3.72, "oxygen_bond_angstrom": 1.837, "share_of_its_oxygens_on_Si": 0.62, "share_of_its_oxygens_on_Hf": 0.31}}, "Si_O_Si_bridges": 39, "oxygens_on_one_Si": 18, "O_O_bonds": 0}, "structure_from_the_learned_potentials": {"cell_angstrom": [10.5, 10.5, 29.0], "elements": "O O O O O O Si O O O O O Si Si O O Si O O Si O O Si Si O O O Si O Si Si O O O O O Si O O O Si O O Si Si Si O Si Si Si Si Si O O Si Si O O O O O Si O O Si O O O O O O O Hf O Hf Hf O Hf Hf Hf O Hf O O O O O O O Hf Hf O Hf Hf O O O O Hf O O O Hf O O O O Hf O O O O O Hf O O O Hf Hf Hf O Hf O O O Hf Hf O O O O O O O O O O Hf Hf O O O Hf O Ti O O O Lu O Lu Ti O Lu O O O O Ti Lu O O O O Ti O", "tags": "1101110100001111010000111111010101100110101000101111100111111001100000012111212122221221212121112122112121121112211121111222212211221222212111221111111111111111111111", "positions_angstrom": [[9.161, 3.208, 11.388], [0.04, 4.724, 18.159], [5.738, 10.232, 6.262], [1.835, 9.485, 16.586], [3.377, 7.645, 18.104], [4.765, 1.617, 10.247], [6.43, 6.566, 7.49], [1.669, 6.79, 12.132], [1.25, 0.537, 7.375], [0.655, 1.933, 5.255], [3.642, 8.702, 6.7], [6.142, 5.999, 9.012], [6.904, 1.301, 15.672], [5.063, 6.697, 10.038], [10.061, 1.303, 9.055], [2.43, 9.582, 13.138], [0.728, 7.141, 7.891], [0.726, 9.111, 11.146], [9.621, 7.134, 5.345], [8.644, 1.46, 8.23], [10.139, 5.967, 7.649], [3.02, 0.403, 5.582], [2.65, 8.094, 16.688], [5.47, 4.473, 12.06], [5.615, 7.936, 10.91], [7.165, 1.56, 11.496], [5.023, 10.169, 12.307], [0.275, 6.196, 12.827], [0.461, 9.756, 5.15], [5.74, 8.687, 12.349], [0.999, 1.764, 8.412], [2.269, 1.969, 9.358], [2.16, 6.698, 7.239], [0.99, 7.193, 9.467], [6.769, 4.137, 11.126], [4.944, 6.432, 6.776], [1.363, 0.512, 5.759], [7.813, 2.537, 9.147], [5.195, 7.825, 13.575], [7.773, 0.113, 8.003], [3.516, 0.933, 9.542], [8.379, 9.39, 5.833], [5.772, 0.322, 16.395], [7.14, 9.61, 6.89], [4.124, 10.233, 6.64], [3.674, 7.267, 7.411], [5.676, 5.167, 13.532], [10.28, 2.947, 6.24], [0.693, 7.53, 10.984], [7.939, 9.806, 13.818], [0.047, 0.848, 13.391], [7.721, 2.885, 10.727], [0.005, 6.79, 14.293], [0.056, 8.493, 7.296], [9.87, 8.713, 5.843], [1.846, 10.112, 11.708], [4.807, 3.036, 12.477], [0.99, 0.95, 12.086], [7.093, 0.703, 14.146], [9.841, 6.867, 11.639], [0.279, 4.598, 12.788], [9.252, 5.818, 6.292], [8.962, 2.128, 6.778], [4.61, 5.528, 11.109], [9.46, 3.665, 12.912], [9.746, 4.379, 5.649], [3.961, 7.389, 9.006], [6.796, 8.162, 7.554], [7.65, 5.815, 6.698], [4.055, 0.388, 8.133], [0.745, 3.134, 7.555], [0.939, 0.659, 14.742], [5.237, 6.768, 22.32], [3.769, 8.427, 15.558], [5.383, 0.67, 18.512], [8.708, 5.846, 18.444], [5.236, 2.884, 23.794], [7.012, 8.495, 19.766], [3.486, 4.18, 23.424], [1.608, 0.541, 18.304], [1.737, 2.884, 23.796], [6.988, 9.431, 23.421], [10.487, 0.401, 22.035], [6.986, 2.93, 21.839], [8.44, 1.302, 16.33], [5.239, 8.136, 23.791], [5.236, 0.076, 23.846], [3.689, 1.086, 14.79], [3.484, 2.929, 21.839], [1.698, 5.87, 18.607], [3.486, 9.43, 23.421], [7.038, 9.807, 18.156], [6.984, 4.18, 23.424], [0.008, 3.239, 19.719], [5.325, 9.681, 20.026], [8.749, 4.356, 19.892], [3.486, 0.402, 22.032], [7.032, 1.914, 18.391], [8.734, 6.766, 22.322], [10.49, 8.18, 21.835], [1.817, 1.826, 19.948], [8.821, 1.818, 20.2], [10.487, 9.428, 23.422], [5.181, 1.872, 20.228], [3.488, 5.653, 22.034], [3.621, 4.119, 15.394], [5.269, 4.434, 19.97], [1.736, 6.766, 22.319], [1.872, 6.67, 16.402], [4.307, 2.432, 17.93], [10.428, 7.171, 18.151], [8.737, 8.135, 23.792], [8.736, 0.077, 23.85], [6.979, 3.306, 19.771], [3.482, 4.962, 18.262], [3.541, 10.326, 18.397], [10.487, 2.928, 21.842], [8.687, 0.629, 18.495], [10.419, 8.521, 19.695], [3.576, 3.309, 19.676], [7.83, 8.893, 15.139], [5.238, 1.517, 22.321], [3.488, 8.179, 21.837], [1.736, 5.326, 23.847], [5.236, 5.326, 23.848], [5.309, 5.868, 18.403], [1.736, 1.516, 22.323], [8.738, 2.885, 23.796], [6.945, 4.686, 18.105], [10.335, 1.977, 18.126], [8.733, 5.326, 23.85], [6.985, 5.652, 22.034], [1.734, 7.082, 20.181], [6.99, 8.181, 21.836], [1.736, 8.134, 23.79], [6.989, 0.404, 22.033], [1.737, 0.075, 23.849], [3.518, 8.746, 19.838], [10.485, 4.18, 23.425], [1.752, 4.341, 19.985], [5.178, 7.118, 20.07], [8.692, 7.067, 20.144], [8.738, 1.517, 22.324], [10.484, 5.652, 22.036], [5.436, 1.387, 11.917], [1.67, 9.592, 19.902], [0.432, 4.345, 15.53], [10.359, 9.977, 18.186], [0.075, 2.338, 15.989], [6.136, 2.748, 15.639], [4.15, 6.278, 14.569], [3.847, 2.564, 16.052], [9.442, 10.204, 13.355], [6.229, 8.542, 16.307], [8.315, 4.297, 13.798], [6.962, 7.273, 18.127], [8.709, 9.628, 20.021], [2.078, 1.916, 16.781], [2.64, 10.203, 14.839], [6.956, 4.72, 15.306], [5.473, 6.293, 16.228], [9.914, 2.304, 13.741], [8.698, 5.803, 16.355], [2.924, 10.293, 10.537], [0.003, 5.955, 15.915], [7.316, 9.047, 12.546]]}, "structure_after_r2SCAN": {"cell_angstrom": [10.5, 10.5, 29.0], "elements": "O O O O O O Si O O O O O Si Si O O Si O O Si O O Si Si O O O Si O Si Si O O O O O Si O O O Si O O Si Si Si O Si Si Si Si Si O O Si Si O O O O O Si O O Si O O O O O O O Hf O Hf Hf O Hf Hf Hf O Hf O O O O O O O Hf Hf O Hf Hf O O O O Hf O O O Hf O O O O Hf O O O O O Hf O O O Hf Hf Hf O Hf O O O Hf Hf O O O O O O O O O O Hf Hf O O O Hf O Ti O O O Lu O Lu Ti O Lu O O O O Ti Lu O O O O Ti O", "tags": "1101110100001111010000111111010101100110101000101111100111111001100000012111212122221221212121112122112121121112211121111222212211221222212111221111111111111111111111", "positions_angstrom": [[9.194, 3.319, 11.321], [0.236, 5.055, 18.058], [5.738, 10.232, 6.262], [1.991, 9.683, 16.546], [3.58, 7.914, 18.024], [4.766, 1.694, 10.236], [6.43, 6.566, 7.49], [1.776, 6.846, 12.04], [1.25, 0.537, 7.375], [0.655, 1.933, 5.255], [3.642, 8.702, 6.7], [6.142, 5.999, 9.012], [7.049, 1.49, 15.563], [5.076, 6.725, 10.035], [10.059, 1.304, 9.054], [2.516, 9.628, 13.115], [0.728, 7.141, 7.891], [0.779, 9.172, 11.13], [9.621, 7.134, 5.345], [8.644, 1.46, 8.23], [10.139, 5.967, 7.649], [3.02, 0.403, 5.582], [2.804, 8.295, 16.622], [5.524, 4.537, 12.052], [5.643, 7.969, 10.9], [7.206, 1.632, 11.46], [5.092, 10.232, 12.28], [0.422, 6.235, 12.783], [0.461, 9.756, 5.15], [5.852, 8.778, 12.298], [0.999, 1.764, 8.412], [2.266, 1.952, 9.364], [2.16, 6.698, 7.239], [0.989, 7.232, 9.453], [6.796, 4.202, 11.086], [4.944, 6.432, 6.776], [1.363, 0.512, 5.759], [7.824, 2.574, 9.113], [5.422, 7.952, 13.595], [7.773, 0.113, 8.003], [3.542, 0.952, 9.534], [8.379, 9.39, 5.833], [5.9, 0.551, 16.306], [7.14, 9.61, 6.89], [4.124, 10.233, 6.64], [3.674, 7.267, 7.411], [5.796, 5.275, 13.49], [10.28, 2.947, 6.24], [0.737, 7.594, 10.963], [8.054, 9.938, 13.701], [0.164, 0.936, 13.291], [7.751, 2.955, 10.683], [0.25, 6.849, 14.254], [0.056, 8.493, 7.296], [9.87, 8.713, 5.843], [1.935, 10.136, 11.677], [4.865, 3.111, 12.489], [1.138, 1.021, 12.013], [7.236, 0.846, 14.057], [9.918, 6.918, 11.665], [0.41, 4.639, 12.709], [9.252, 5.818, 6.292], [8.962, 2.128, 6.778], [4.624, 5.574, 11.123], [9.558, 3.752, 12.834], [9.746, 4.379, 5.649], [3.961, 7.389, 9.006], [6.796, 8.162, 7.554], [7.65, 5.815, 6.698], [4.055, 0.388, 8.133], [0.745, 3.134, 7.555], [1.038, 0.755, 14.654], [5.422, 7.166, 22.242], [3.89, 8.605, 15.462], [5.557, 0.97, 18.439], [8.886, 6.186, 18.369], [5.421, 3.282, 23.715], [7.188, 8.826, 19.676], [3.671, 4.578, 23.345], [1.795, 0.842, 18.239], [1.922, 3.282, 23.718], [7.173, 9.829, 23.343], [10.672, 0.799, 21.957], [7.171, 3.328, 21.761], [8.572, 1.512, 16.238], [5.424, 8.534, 23.713], [5.421, 0.474, 23.767], [3.815, 1.237, 14.67], [3.67, 3.327, 21.76], [1.882, 6.188, 18.576], [3.672, 9.828, 23.343], [7.216, 10.115, 18.075], [7.169, 4.578, 23.345], [0.18, 3.577, 19.616], [5.507, 10.016, 19.956], [8.939, 4.714, 19.803], [3.672, 0.8, 21.954], [7.2, 2.221, 18.31], [8.92, 7.164, 22.243], [10.675, 8.579, 21.757], [2.0, 2.174, 19.849], [8.997, 2.187, 20.115], [10.672, 9.826, 23.344], [5.36, 2.215, 20.136], [3.673, 6.051, 21.956], [3.758, 4.291, 15.314], [5.458, 4.76, 19.89], [1.921, 7.164, 22.241], [2.032, 6.861, 16.386], [4.44, 2.708, 17.829], [10.606, 7.495, 18.146], [8.922, 8.533, 23.714], [8.921, 0.475, 23.772], [7.17, 3.63, 19.676], [3.655, 5.259, 18.208], [3.722, 10.61, 18.308], [10.672, 3.326, 21.763], [8.854, 0.944, 18.425], [10.596, 8.875, 19.628], [3.753, 3.634, 19.586], [7.964, 9.044, 15.037], [5.423, 1.915, 22.243], [3.673, 8.577, 21.758], [1.921, 5.724, 23.768], [5.421, 5.724, 23.77], [5.484, 6.166, 18.342], [1.921, 1.914, 22.245], [8.923, 3.283, 23.718], [7.127, 4.981, 18.023], [10.497, 2.302, 18.032], [8.918, 5.724, 23.771], [7.17, 6.05, 21.956], [1.952, 7.447, 20.116], [7.175, 8.579, 21.758], [1.921, 8.532, 23.712], [7.174, 0.802, 21.955], [1.922, 0.474, 23.771], [3.701, 9.065, 19.747], [10.67, 4.578, 23.347], [1.918, 4.679, 19.933], [5.363, 7.459, 19.993], [8.851, 7.428, 20.072], [8.924, 1.916, 22.246], [10.669, 6.05, 21.957], [5.477, 1.464, 11.886], [1.855, 9.934, 19.834], [0.6, 4.422, 15.448], [10.537, 10.304, 18.113], [0.2, 2.438, 15.865], [6.297, 2.942, 15.527], [4.28, 6.431, 14.512], [3.996, 2.724, 15.943], [9.558, 10.301, 13.23], [6.338, 8.758, 16.179], [8.472, 4.413, 13.774], [7.134, 7.57, 18.032], [8.879, 9.986, 19.952], [2.234, 2.086, 16.632], [2.753, 10.362, 14.773], [7.116, 4.923, 15.264], [5.623, 6.494, 16.164], [10.012, 2.382, 13.634], [8.894, 6.01, 16.288], [3.012, 10.266, 10.505], [0.203, 6.03, 15.877], [7.423, 9.182, 12.428]]}, "run_times": ["melt and quench of 2 cells with the learned potential PET-MAD, 64 runs (166 atoms): 2,174 to 5,168 s each on 4 vCPUs (AMD EPYC, Intel Xeon).", "r²SCAN relaxation, 128 runs (166 atoms): 127 to 1,199 s each on 16 vCPUs (AMD EPYC, Intel Xeon).", "HSE06 single point, 3 runs (166 atoms): 508 to 997 s each on 16 vCPUs (AMD EPYC, Intel Xeon)."]}